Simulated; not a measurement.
{"formula": "Cu2HgGeS4", "space_group": "I-42m", "property": "point defect", "of": {"defect": "F on S's site"}, "method": {"name": "r²SCAN supercell at one k-point, searched from several starting structures in PBEsol, corrected for its size, and set against HSE06's band edges", "program": "VASP 6.6.1, with our DFT code for the band edges and the permittivity, and pydefect 0.10.1 for the correction", "known_error": "Twenty donors' levels were 0.15 eV from measured ones on average, but the seven deeper than 0.1 eV were 0.4 off and the worst 1.4; formation energies were 0.5 eV off for Schottky and Frenkel pairs, nearly all in halides, and a like calculation of neutral oxygen vacancies was 0.8 eV off."}, "notes": ["Charges from +1 to −3 were calculated, in a supercell of 48 atoms whose images lie 10.2 Å apart. There, at one mean-value k-point, away from Γ, VASP relaxed 18 defect structures with PBEsol, and then, with r²SCAN, the best at each charge that the defect held. A relaxation stops, often at its first step in the second functional, once it is predicted to gain under 4 meV more in the first or 8 meV in the second, and that gain is counted. One that runs out of steps may have up to 50 meV left. The size correction (after Kumagai and Oba) uses a static permittivity of 12.3 to 15.0 by axis, from our DFT code's perturbation theory with r²SCAN. That functional gives this crystal a direct gap of only 0.31 eV, so the permittivity is a rough one, from a coarse k-mesh that avoids the points of high symmetry.", "F₂ is taken as no richer than at 1000 K and 1 bar, and all else is at 0 K.", "Only the nearest neighbours are listed, so longer bonds may be left out.", "The remaining notes are on the crystal's structure and ground state.", "The ground state's two gaps alone don't show whether spin–orbit coupling has inverted the bands.", "r²SCAN puts Cu's and Ag's filled d levels too high, so such a compound's gap is typically 0.6 to 1.1 eV too narrow, and can close."], "caution": "Some of these results are doubtful; see the notes after them.", "values": {"host_band_gap_eV": 1.08, "stable_charges": [1, -1], "transition_levels": [{"charges": "+1/-1", "above_valence_band_eV": 0.94, "below_conduction_band_eV": 0.15}], "formation_energy_with_fermi_level_at_valence_band_top_eV": {"+1": 0.42, "-1": 2.29, "-2": 3.79}, "formation_energy_with_fermi_level_in_mid_gap_eV": 0.96, "growth_for_these_energies": {"favours_the_defect": "most", "chemical_potentials_from_elements_at_0_K_eV": {"F": -3.22, "S": -0.49}, "in_equilibrium_with": ["elemental Hg", "solid GeS₂ from the Materials Project", "solid Cu₅Ge₂S₇ (structure by analogy)", "solid Hg₃GeS₂F₆ from Alexandria"]}}, "structure": {"cell": {"a": 5.507, "c": 10.492}, "sites": [["Cu", "4d", 0, 0.5, 0.25], ["Hg", "2a", 0, 0, 0], ["Ge", "2b", 0, 0, 0.5], ["S", "8i", 0.2251, 0.2251, 0.365]], "relaxed_in": "r²SCAN", "starting_structure": "a measured one from the Crystallography Open Database"}, "ground_state": {"method": "r²SCAN", "program": "our DFT code", "energy_above_hull_meV_per_atom": 0, "magnetic_order": "none"}, "notes_on_the_results": {"notes": ["Aligned by the mean electrostatic potential, HSE06's valence-band top lies 0.62 eV below r²SCAN's, and its conduction-band bottom 0.14 eV above r²SCAN's, whose gap is 0.33 eV with the supercell's settings. These values leave out spin–orbit coupling, which narrows the ground state's gap by 0.03 eV. Unless it is said below, a deep level stays put while those edges move, so its depth changes by that edge's shift.", "The level (+1/−1) takes more than one electron at once (negative U), and there the charge 0 lies 0.14 eV higher by a hydrogen-like estimate.", "At a charge of +1, it has 1 Ge at 1.79 Å, where S had 1 Ge at 2.25 Å, 2 Cu at 2.30 Å and 1 Hg at 2.57 Å, and lies 0.7 Å off the site. At a charge of −1, it has 2 Cu at 2.10 Å, where S had 1 Ge at 2.25 Å, 2 Cu at 2.30 Å and 1 Hg at 2.57 Å, and lies 1.1 Å off the site, and one Hg atom has moved 0.9 Å towards the defect's site.", "With the Fermi level at the valence-band top, the formation energy is 5.52 eV at a charge of −3. By these runs that charge is never stable, and in a larger cell the defect may not keep it."]}, "run_times": {"this_property": ["Our DFT code, HSE06 single point with band energies (8 atoms, 5×5×5 k-mesh, bands at 2 k-points): 45 s on 16 vCPUs (AMD EPYC).", "Our DFT code, r²SCAN single point with band energies (8 atoms, 147 k-points, bands at 4 k-points): 6 s on 4 vCPUs (AMD EPYC).", "Our DFT code, r²SCAN DFPT permittivity and Born charges with their ground state (8 atoms, 75 k-points): 5.3 min on 4 vCPUs (AMD EPYC).", "Our DFT code, r²SCAN DFPT Γ-point phonons with their ground state (8 atoms, 75 k-points): 6.4 min on 16 vCPUs (AMD EPYC).", "pydefect, finite-size charge corrections, 20 runs: 2 s each on 4 vCPUs (Intel Xeon), summing to 40 s.", "Its runs, timed or not, include those on the perfect crystal, and any on an element, but not those behind its hull of competing phases."]}}